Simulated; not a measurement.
{"formula": "RhSb3", "space_group": "Im-3", "property": "relaxed structure and ground state", "method": {"name": "OFR2", "program": "VASP 6.6.1", "in_general": "The crystal is relaxed with density functional theory in VASP, a plane-wave PAW code, using OFR2, a meta-GGA functional that takes the density's Laplacian in place of the orbitals' kinetic energy, with spin. DFT starts from a learned potential's guess (PET-MAD or PET-OMat) where that lies near the starting structure, and from the starting structure too where the guess goes far. A few collinear magnetic orders are tried wherever a moment survives, and the relaxation keeps the starting symmetry unless such an order lowers it. All this is at 0 K, for perfectly ordered crystals, without zero-point energy, spin–orbit coupling, a Hubbard U or long-range dispersion forces. VASP gives the energies, forces and stresses, and our own optimiser moves the atoms and the cell, with the stress corrected for the finite cutoff. In our tests 14 of 17 magnets with up to four atoms gave a result, for 4 to 38 core-hours each, and most larger ones hadn't after three hours on 16 CPUs.", "caveats": ["In our tests this functional took one or more elements, which it isn't run on, to energies that seem too low by over 0.1 eV per atom. A compound could do the same."]}, "values": {"volume_Å3_per_atom": 24.75, "density_g_per_cm3": 7.85, "formation_energy_eV_per_atom": -0.421, "band_gap_eV": 0.0, "magnetic_order": "none"}, "structure": {"cell": {"a": 9.252}, "sites": [["Rh", "8c", 0.25, 0.25, 0.25], ["Sb", "24g", 0, 0.1543, 0.3398]], "relaxed_in": "OFR2", "starting_structure": "a measured one from the Crystallography Open Database", "before_relaxation": {"space_group": "Im-3", "cell": {"a": 9.232}, "sites": [["Rh", "8c", 0.25, 0.25, 0.25], ["Sb", "24g", 0, 0.1517, 0.342]]}}, "measured": ["Measured at an unlisted temperature: a = 9.232 Å (Acta Chemica Scandinavica A 28, 99, 1974; COD 9015265). The relaxed volume is 0.7% larger. In the measured cell, the relaxed fractional coordinates put every atom within 0.04 Å of its measured place."], "notes_on_the_results": {"notes": ["Relaxed RhSb₃: space group Im-3, 16 atoms in the primitive cell, 24.75 Å³ per atom, 7.85 g/cm³", "Neighbours: Rh has 6 Sb at 2.61 Å [octahedron, angles 85 to 95°]. Sb has 2 Rh at 2.61 Å and 2 Sb at 2.86 and 2.96 Å.", "Formation energy: −0.421 eV per atom, from fcc Rh (space group Fm-3m) and rhombohedral Sb (space group R-3m).", "Magnetism: no moments survive from a start with parallel spins.", "Band gap (OFR2): none, or under 0.05 eV, as the valence and conduction bands touch or nearly do. They are at most 0.01 eV apart, and the search goes no further. The density of states at the Fermi level, averaged over about 0.1 eV, is under 0.02 per eV per atom."]}, "run_times": {"this_calculation": ["VASP, OFR2 single point (16 atoms, 3×3×3 k-mesh, spin-polarised, light settings): 9.7 min on 4 vCPUs (AMD EPYC).", "VASP, OFR2 single point (16 atoms, 5×5×5 k-mesh): 4.7 min on 16 vCPUs (AMD EPYC).", "The learned potential PET-OMat, finite-difference Hessian to precondition DFT's relaxation (16 atoms): 13 s on 4 vCPUs (AMD EPYC).", "VASP, OFR2 relaxation (16 atoms, 4×4×4 k-mesh, 4 steps): 15 min on 16 vCPUs (AMD EPYC).", "VASP, OFR2 single point with band energies (16 atoms, 5×5×5 k-mesh, bands at 85 k-points): 15 min on 16 vCPUs (AMD EPYC).", "Together these used 9.8 vCPU-hours."]}}